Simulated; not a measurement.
{"formula": "Ge0.489Sn0.511Te", "space_group": "Fm-3m", "property": "random alloy", "of": {"alloy": "Ge1-xSnxTe", "x": 0.511}, "method": {"name": "r²SCAN+rVV10 on a special quasirandom cell of 90 atoms, at 0 K and without the entropy of mixing; the gap is HSE06's without spin–orbit coupling, self-consistent on one k-point, plus what a dense mesh adds in the end members, and with degenerate band edges averaged", "program": "The DFT code, and icet 4.0 for the arrangement", "known_error": "We have no test on such alloys, and in our tests on seven alloys with a gap and no moments, whose interaction parameters were between 0 and 0.25 eV, those lay 0.03 eV from measured or fitted values on average, usually above."}, "notes": ["The distances are means over each shared site's 6 nearest atoms in the structure that is given, and leave out any bond that the cell has formed since.", "The formation energy is relative to diamond Ge, grey Sn and trigonal Te."], "caution": "Some of these results are doubtful; see the notes after them.", "values": {"band_gap_eV": null, "end_members_gaps_in_this_structure_eV": {"GeTe": 0.42, "SnTe": 0.17}, "mixing_energy_meV_per_atom": 5.1, "interaction_parameter_eV_per_shared_site": 0.041, "formation_energy_eV_per_atom": -0.149, "density_g_per_cm3": 6.23, "volume_Å3_per_atom": 29.81, "volume_above_vegards_law_percent": 3.1, "mean_lengths_of_the_given_structures_bonds_Å": {"Ge–Te": 3.07, "Sn–Te": 3.15}}, "structure": {"cell": {"a": 6.204}, "sites": [[{"Ge": 0.489, "Sn": 0.511}, "4a", 0, 0, 0], ["Te", "4b", 0.5, 0.5, 0.5]], "relaxed_in": "r²SCAN+rVV10", "starting_structure": "one between the relaxed GeTe and SnTe, both begun in the structure of GeTe, which is a calculated one from the Materials Project"}, "ground_state": {"method": "r²SCAN+rVV10", "program": "dft", "energy_above_hull_meV_per_atom": 29}, "notes_on_the_results": {"notes": ["The cell didn't keep the structure that is given, since the atoms of one kind of site moved 0.14 Å together, so its values are those of a distorted form.", "Its gap in HSE06 has no value. Taken as they stand, this cell's levels give 0.73 eV, but that is 0.4 eV above the line between the end members' gaps, which may come from a distortion that they weren't free to make, or from so small a cell's lack of the clusters that would narrow it.", "By a learned potential, GeTe would distort in this structure and gain 23 meV per atom. Its energy and volume leave that out, while the alloy's cell was free to distort, so the mixing energy may be too low, and the departure from Vegard's law may be the distortion's.", "Among measured and predicted phases the hull is of SnTe (Fm-3m) and GeTe (R-3m), and lies 24 meV per atom below the end members in this structure, from which the mixing energy is taken.", "The structure is the supercell's average, in GeTe's symmetry, and the atoms lie up to 0.28 Å from its sites. A learned potential took the relaxation's first steps, and DFT finished it."]}, "run_times": {"this_property": ["r²SCAN+rVV10 single point, 3 runs (2 atoms): from 3 s (6×6×6 k-mesh, spin-polarised) to 5 s (6×6×6 k-mesh) on 4 vCPUs (AMD EPYC), summing to 11 s.", "r²SCAN+rVV10 relaxation (2 atoms, 7×7×7 k-mesh, 4 steps): 3 s on 4 vCPUs (AMD EPYC).", "r²SCAN+rVV10 single point with band energies, 6 runs (2 atoms, 432 k-points): from 2 s (bands at 34 k-points) to 4 s (bands at 3 k-points) on 4 vCPUs (AMD EPYC), summing to 16 s.", "r²SCAN+rVV10+SOC single point with band energies (2 atoms, 6×6×6 k-mesh, bands at 9 k-points): 6 s on 4 vCPUs (AMD EPYC).", "r²SCAN+rVV10+SOC single point with density of states (2 atoms, 14×14×14 k-mesh): 12 s on 16 vCPUs (AMD EPYC).", "The learned potential PET-MAD, first guess at the structure, which DFT may not use (2 atoms): 7 s on 4 vCPUs (AMD EPYC).", "r²SCAN+rVV10 single point, 4 runs (2 atoms): from 4 s (5×5×5 k-mesh, spin-polarised) to 7 s (360 k-points) on 4 vCPUs (Intel Xeon), summing to 21 s.", "r²SCAN+rVV10 relaxation (2 atoms, 7×7×7 k-mesh, 4 steps): 3 s on 4 vCPUs (Intel Xeon).", "r²SCAN+rVV10 relaxation (90 atoms, 2×2×2 k-mesh, 5 steps): 4.1 min on 16 vCPUs (Intel Xeon).", "r²SCAN+rVV10 single point with band energies, 5 runs (2 atoms): from 3 s to 5 s (both of those: 45 k-points, bands at 5 k-points) on 4 vCPUs (Intel Xeon), summing to 22 s.", "r²SCAN+rVV10 single point with band energies (90 atoms, 1 k-point, bands at 16 k-points): 2.6 min on 16 vCPUs (Intel Xeon).", "The learned potential PET-MAD, relaxations of the shaken end members, with the choice of their supercell (90 atoms): 64 s on 4 vCPUs (AMD EPYC).", "HSE06 single point with band energies (2 atoms, 7×7×7 k-mesh, bands at 5 k-points): 10 s on 16 vCPUs (AMD EPYC).", "HSE06 single point with band energies, 3 runs (2 atoms, bands at 5 k-points): from 5 s to 9 s (both of those: 45 k-points) on 16 vCPUs, summing to 21 s.", "icet and the learned potential PET-MAD, search for a special quasirandom structure, and its relaxation to start DFT from (90 atoms): 56 s on 4 vCPUs (AMD EPYC).", "r²SCAN+rVV10+SOC single point with band energies, 2 runs (2 atoms, 45 k-points, bands at 5 k-points): 7 to 8 s each on 4 vCPUs (Intel Xeon).", "r²SCAN+rVV10+SOC single point with band energies (90 atoms, 1 k-point, bands at 1 k-point): 2.0 min on 16 vCPUs (Intel Xeon).", "HSE06 single point with unfolded bands (90 atoms, 1 k-point, bands at 2 k-points): 42 min on 32 vCPUs (Intel Xeon).", "Together these used 25 vCPU-hours.", "Of these, the runs added for a random alloy's supercell (methods run: r²SCAN+rVV10, a learned potential, HSE06, r²SCAN+rVV10+SOC) used 25 vCPU-hours.", "A calculation may also rest on runs that weren't added for it.", "Its runs, timed or not, include those on its pure end members."]}}